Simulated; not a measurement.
{"series": "The cleavage of B2 crystals on (3 1 0)", "what_changes": "the crystal", "about": "These values are gathered from the members' own records, and the series may have further members that aren't given here. A pair of members is compared in the methods that have both. The methods disagree on it if two put it in opposite orders, each by more than any stated margin, and it's otherwise too close to tell if one is within that margin. Signs are counted likewise. A percentage is null where the mean size is within the margin. Agreement between methods doesn't show that they're right.", "quantities": [{"quantity": "the lowest relaxed work of separation, in J/m²", "methods_and_checks": ["The work of separation is the energy to part the crystal at a cut, per unit area, and so is the sum of the two new faces' energies. The rigid one moves the two sides apart with no atom relaxed, and the traction is its slope with the opening. r²SCAN relaxed a member in VASP 6.6.1 (a patched build), and any other functional is a single point on its structures, strained to its own lattice but for HSE06 and r²SCAN+rVV10. The main method missed its check against published measurements, most of them taken from abstracts or at second hand: Griffith's toughness was off by 64% (1.3 MPa√m) at the median of 12 measured planes of metallic crystals, and too low in 9, as plastic flow adds to the real one, and the order was right in 60% of the pairs whose measurements differ by over 30%. The plane of lowest toughness was one that is seen to cleave most readily in 36 of 47 crystals."], "members": [{"member": "NiAl", "note": "No wider cell was searched. From either of two starts, a single point for PBEsol's value kept under half the moments of the state that it repeats, so it may be another magnetic state's. From either of two starts, a single point for RPBE's value kept under half the moments of the state that it repeats, so it may be another magnetic state's. r²SCAN gave the host's atoms at the faces moments of up to 0.3 μB, though the crystal isn't a magnet. It tends to overstate metals' magnetism.", "r2SCAN": 4.74, "PBEsol": 4.78, "RPBE": 3.85, "r2SCAN+rVV10": 5.23}, {"member": "RuAl", "note": "No wider cell was searched. From either of two starts, a single point for PBEsol's value kept under half the moments of the state that it repeats, so it may be another magnetic state's. From either of two starts, a single point for RPBE's value kept under half the moments of the state that it repeats, so it may be another magnetic state's. r²SCAN gave the host's atoms at the faces moments of up to 1.06 μB, though the crystal isn't a magnet. It tends to overstate metals' magnetism.", "r2SCAN": 5.31, "PBEsol": 5.65, "RPBE": 4.65, "r2SCAN+rVV10": 5.88}], "agreement": {"margin": 0.03, "all methods": {"on_each_member's_sign": {"agree": 2, "disagree": 0}, "on_each_pair's_order": {"agree": 1, "disagree": 0}}, "PBEsol against r2SCAN": {"on_each_member's_sign": {"agree": 2, "disagree": 0}, "on_each_pair's_order": {"agree": 1, "disagree": 0}, "mean_difference": 0.19, "mean_absolute_difference_as_percent_of_the_mean_size": 3.8, "mean_absolute_difference_in_changes_between_members_as_percent_of_their_mean_size": 52.6}, "RPBE against r2SCAN": {"on_each_member's_sign": {"agree": 2, "disagree": 0}, "on_each_pair's_order": {"agree": 1, "disagree": 0}, "mean_difference": -0.775, "mean_absolute_difference_as_percent_of_the_mean_size": 15.4, "mean_absolute_difference_in_changes_between_members_as_percent_of_their_mean_size": 40.4}, "r2SCAN+rVV10 against r2SCAN": {"on_each_member's_sign": {"agree": 2, "disagree": 0}, "on_each_pair's_order": {"agree": 1, "disagree": 0}, "mean_difference": 0.53, "mean_absolute_difference_as_percent_of_the_mean_size": 10.5, "mean_absolute_difference_in_changes_between_members_as_percent_of_their_mean_size": 14.0}}}, {"quantity": "the rigid work of separation, in J/m²", "methods_and_checks": ["The work of separation is the energy to part the crystal at a cut, per unit area, and so is the sum of the two new faces' energies. The rigid one moves the two sides apart with no atom relaxed, and the traction is its slope with the opening. r²SCAN relaxed a member in VASP 6.6.1 (a patched build), and any other functional is a single point on its structures, strained to its own lattice but for HSE06 and r²SCAN+rVV10. The main method missed its check against published measurements, most of them taken from abstracts or at second hand: Griffith's toughness was off by 64% (1.3 MPa√m) at the median of 12 measured planes of metallic crystals, and too low in 9, as plastic flow adds to the real one, and the order was right in 60% of the pairs whose measurements differ by over 30%. The plane of lowest toughness was one that is seen to cleave most readily in 36 of 47 crystals."], "members": [{"member": "NiAl", "note": "No wider cell was searched. From either of two starts, a single point for PBEsol's value kept under half the moments of the state that it repeats, so it may be another magnetic state's. From either of two starts, a single point for RPBE's value kept under half the moments of the state that it repeats, so it may be another magnetic state's. r²SCAN gave the host's atoms at the faces moments of up to 0.3 μB, though the crystal isn't a magnet. It tends to overstate metals' magnetism.", "r2SCAN": 4.99, "PBEsol": 5.03, "RPBE": 4.05, "r2SCAN+rVV10": 5.49}, {"member": "RuAl", "note": "No wider cell was searched. From either of two starts, a single point for PBEsol's value kept under half the moments of the state that it repeats, so it may be another magnetic state's. From either of two starts, a single point for RPBE's value kept under half the moments of the state that it repeats, so it may be another magnetic state's. r²SCAN gave the host's atoms at the faces moments of up to 1.06 μB, though the crystal isn't a magnet. It tends to overstate metals' magnetism.", "r2SCAN": 5.88, "PBEsol": 6.13, "RPBE": 5.08, "r2SCAN+rVV10": 6.45}], "agreement": {"margin": 0.03, "all methods": {"on_each_member's_sign": {"agree": 2, "disagree": 0}, "on_each_pair's_order": {"agree": 1, "disagree": 0}}, "PBEsol against r2SCAN": {"on_each_member's_sign": {"agree": 2, "disagree": 0}, "on_each_pair's_order": {"agree": 1, "disagree": 0}, "mean_difference": 0.145, "mean_absolute_difference_as_percent_of_the_mean_size": 2.7, "mean_absolute_difference_in_changes_between_members_as_percent_of_their_mean_size": 23.6}, "RPBE against r2SCAN": {"on_each_member's_sign": {"agree": 2, "disagree": 0}, "on_each_pair's_order": {"agree": 1, "disagree": 0}, "mean_difference": -0.87, "mean_absolute_difference_as_percent_of_the_mean_size": 16.0, "mean_absolute_difference_in_changes_between_members_as_percent_of_their_mean_size": 15.7}, "r2SCAN+rVV10 against r2SCAN": {"on_each_member's_sign": {"agree": 2, "disagree": 0}, "on_each_pair's_order": {"agree": 1, "disagree": 0}, "mean_difference": 0.535, "mean_absolute_difference_as_percent_of_the_mean_size": 9.8, "mean_absolute_difference_in_changes_between_members_as_percent_of_their_mean_size": 7.9}}}, {"quantity": "the peak of the rigid traction, in GPa", "methods_and_checks": ["The work of separation is the energy to part the crystal at a cut, per unit area, and so is the sum of the two new faces' energies. The rigid one moves the two sides apart with no atom relaxed, and the traction is its slope with the opening. r²SCAN relaxed a member in VASP 6.6.1 (a patched build), and any other functional is a single point on its structures, strained to its own lattice but for HSE06 and r²SCAN+rVV10. The main method missed its check against published measurements, most of them taken from abstracts or at second hand: Griffith's toughness was off by 64% (1.3 MPa√m) at the median of 12 measured planes of metallic crystals, and too low in 9, as plastic flow adds to the real one, and the order was right in 60% of the pairs whose measurements differ by over 30%. The plane of lowest toughness was one that is seen to cleave most readily in 36 of 47 crystals."], "members": [{"member": "NiAl", "note": "No wider cell was searched. From either of two starts, a single point for PBEsol's value kept under half the moments of the state that it repeats, so it may be another magnetic state's. From either of two starts, a single point for RPBE's value kept under half the moments of the state that it repeats, so it may be another magnetic state's. r²SCAN gave the host's atoms at the faces moments of up to 0.3 μB, though the crystal isn't a magnet. It tends to overstate metals' magnetism.", "r2SCAN": 28.5, "PBEsol": 27.3, "RPBE": 23.3, "r2SCAN+rVV10": 29.6}, {"member": "RuAl", "note": "No wider cell was searched. From either of two starts, a single point for PBEsol's value kept under half the moments of the state that it repeats, so it may be another magnetic state's. From either of two starts, a single point for RPBE's value kept under half the moments of the state that it repeats, so it may be another magnetic state's. r²SCAN gave the host's atoms at the faces moments of up to 1.06 μB, though the crystal isn't a magnet. It tends to overstate metals' magnetism.", "r2SCAN": 35.8, "PBEsol": 35.8, "RPBE": 31.0, "r2SCAN+rVV10": 37.0}], "agreement": {"margin": 0.3, "all methods": {"on_each_member's_sign": {"agree": 2, "disagree": 0}, "on_each_pair's_order": {"agree": 1, "disagree": 0}}, "PBEsol against r2SCAN": {"on_each_member's_sign": {"agree": 2, "disagree": 0}, "on_each_pair's_order": {"agree": 1, "disagree": 0}, "mean_difference": -0.6, "mean_absolute_difference_as_percent_of_the_mean_size": 1.9, "mean_absolute_difference_in_changes_between_members_as_percent_of_their_mean_size": 16.4}, "RPBE against r2SCAN": {"on_each_member's_sign": {"agree": 2, "disagree": 0}, "on_each_pair's_order": {"agree": 1, "disagree": 0}, "mean_difference": -5.0, "mean_absolute_difference_as_percent_of_the_mean_size": 15.6, "mean_absolute_difference_in_changes_between_members_as_percent_of_their_mean_size": 5.5}, "r2SCAN+rVV10 against r2SCAN": {"on_each_member's_sign": {"agree": 2, "disagree": 0}, "on_each_pair's_order": {"agree": 1, "disagree": 0}, "mean_difference": 1.15, "mean_absolute_difference_as_percent_of_the_mean_size": 3.6, "mean_absolute_difference_in_changes_between_members_as_percent_of_their_mean_size": 1.4}}}, {"quantity": "Griffith's toughness at its least, in MPa√m", "methods_and_checks": ["The work of separation is the energy to part the crystal at a cut, per unit area, and so is the sum of the two new faces' energies. The rigid one moves the two sides apart with no atom relaxed, and the traction is its slope with the opening. r²SCAN relaxed a member in VASP 6.6.1 (a patched build), and any other functional is a single point on its structures, strained to its own lattice but for HSE06 and r²SCAN+rVV10. The main method missed its check against published measurements, most of them taken from abstracts or at second hand: Griffith's toughness was off by 64% (1.3 MPa√m) at the median of 12 measured planes of metallic crystals, and too low in 9, as plastic flow adds to the real one, and the order was right in 60% of the pairs whose measurements differ by over 30%. The plane of lowest toughness was one that is seen to cleave most readily in 36 of 47 crystals."], "members": [{"member": "NiAl", "note": "No wider cell was searched. From either of two starts, a single point for PBEsol's value kept under half the moments of the state that it repeats, so it may be another magnetic state's. From either of two starts, a single point for RPBE's value kept under half the moments of the state that it repeats, so it may be another magnetic state's. r²SCAN gave the host's atoms at the faces moments of up to 0.3 μB, though the crystal isn't a magnet. It tends to overstate metals' magnetism.", "r2SCAN": 0.99}, {"member": "RuAl", "note": "No wider cell was searched. From either of two starts, a single point for PBEsol's value kept under half the moments of the state that it repeats, so it may be another magnetic state's. From either of two starts, a single point for RPBE's value kept under half the moments of the state that it repeats, so it may be another magnetic state's. r²SCAN gave the host's atoms at the faces moments of up to 1.06 μB, though the crystal isn't a magnet. It tends to overstate metals' magnetism.", "r2SCAN": 1.28}]}]}